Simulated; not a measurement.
{"formula": "SiP2O7", "space_group": "Pa-3", "property": "the optical frequencies, with the atoms that move in each", "method": {"name": "lattice dynamics at Γ, starting from the crystal as relaxed in revPBE+D3", "program": "our DFT code", "run_in": "revPBE+D3", "as_run": ["Our DFT code calculated the vibrations at Γ by perturbation theory in revPBE+D3, for the relaxed crystal."], "in_general": "The harmonic frequencies at the zone centre of the primitive cell are calculated in the ground state's own method and magnetic order, for a metal or an insulator. They leave out the longitudinal shift, anharmonicity and the rest of the zone, so they can't show that a crystal is stable. Against 15 or more crystals' measurements, r²SCAN's and HSE06's highest frequency was typically 2 or 3% off, more if soft. Our DFT code gives the force constants, or VASP the forces on displaced atoms, from which our own scripts take them. The scripts impose the crystal's symmetry and the acoustic sum rule, and find the modes.", "caveats": ["This is the small average cell, with straight P–O–P links. The real cubic crystal has a cell 27 times as large, in which most are bent."]}, "notes": ["Our DFT code calculated the vibrations at Γ by perturbation theory in revPBE+D3, for the relaxed crystal."], "values": {"lowest_optical_vibration_at_Γ_in_cm⁻¹": 90, "highest_vibration_at_Γ_without_the_longitudinal_shift_in_cm⁻¹": 1317}, "structure": {"cell": {"a": 7.68}, "sites": [["Si", "4a", 0, 0, 0], ["P", "8c", 0.3793, 0.3793, 0.3793], ["O", "4b", 0.5, 0.5, 0.5], ["O", "24d", 0.0614, 0.6918, 0.391]], "relaxed_in": "revPBE+D3", "starting_structure": "a calculated one from the Materials Project"}, "notes_on_the_results": {"notes": ["Optical vibrations at Γ in cm⁻¹, each with the element that has the largest share of its kinetic energy: 90 (×2, 84% O), 95 (×3, 100% O), 99 (78% O), 109 (×3, 85% O), 134 (×3, 92% O), 172 (66% O), 202 (×3, 70% O), 224 (×3, 94% O), 225 (×2, 86% O), 240 (91% O), 241 (×2, 65% O), 254 (×3, 79% O), 257 (×3, 89% O), 314 (×3, 59% O), 356 (×3, 54% O), 361 (×3, 84% O), 365 (×3, 90% O), 371 (97% O), 383 (×2, 62% O), 387 (×3, 88% O), 391 (×2, 92% O), 413 (×3, 87% O), 416 (50% O), 418 (×2, 91% O), 421 (×3, 53% O), 421 (×3, 79% O), 427 (×3, 69% O), 530 (×2, 58% O), 550 (×3, 68% O), 562 (×3, 51% O), 597 (52% Si), 616 (×3, 50% Si), 638 (×3, 44% Si), 650 (×2, 43% Si), 667 (×3, 40% Si), 677 (79% P), 695 (×3, 71% P), 992 (81% O), 996 (×3, 79% O), 1106 (×2, 64% O), 1109 (×3, 63% O), 1155 (×3, 94% O), 1156 (×3, 87% O), 1161 (×3, 66% O), 1165 (96% O), 1166 (×2, 64% O), 1181 (×3, 67% O), 1217 (91% O), 1317 (×3, 69% O). In a polar crystal these are the transverse frequencies.", "Each element's frequency in cm⁻¹, if one of its atoms moved in every primitive cell, all in step, with the other atoms held, as a root mean square over sites and directions: Si 522, P 743 and O 657. The root mean square of all the frequencies at Γ, with the three acoustic ones as zero, is 663 cm⁻¹."]}, "run_times": {"this_calculation": ["Our DFT code, revPBE+D3 DFPT Γ-point phonons with their ground state (40 atoms, 3×3×3 k-mesh): 23 s on 16 vCPUs (AMD EPYC)."]}}